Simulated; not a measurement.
{"property": "formation energy and charge levels of a defect in a 2D semiconductor or insulator", "host": "monolayer h-BN (honeycomb)", "formula": "BN", "defect": "Sn on a site of N", "symbol": "Sn_N", "series": ["Atoms on a site of N, in monolayer h-BN, with what is put in changing", "Monolayers with Sn on the site of an anion, with the host changing"], "method": "Plane-wave PAW DFT in our DFT code, on a free-standing monolayer that repeats only in its plane, with no symmetry and no vibrations. r²SCAN+rVV10 made 59 rough relaxations in a cell of 50 sites at one k-point, from different sites, remade bonds, random moves and net spins, and from the lowest neutral shapes among 120 relaxations in the learned potential PET-MAD and in another. r²SCAN+rVV10 relaxed the lowest few at each charge in the main cell of 162 sites at Γ, and HSE06, which has no dispersion here, relaxed the lowest few of those, and each charge's shape at the next. r²SCAN+rVV10 also tried HSE06's lowest. rev-vdW-DF2 relaxed only r²SCAN+rVV10's lowest, or failing that HSE06's. Each of these three functionals has its own lattice, which is held. Forces were brought under 0.025 eV/Å. The charges from −2 to +2 were tried. The screened hybrid is a single point on HSE06's structure. It is r²SCAN with a share of exact exchange that follows the sheet's calculated screening, from 18% at short range to 100% at long range. Spin–orbit coupling is only in the values that name it, which are single points with any moment along the normal. Each listed charge's lowest state in the main cell was tested by our DFT code's search for lower electronic states. A charged cell is corrected to a lone defect by our own form of the dielectric-slab correction (after Komsa and others, Phys. Rev. X 4, 031044), with r²SCAN+rVV10's static polarisabilities and the far atoms' potentials. The large cell has 288 sites.", "lab_check_and_known_error": "This kind missed its lab check for levels, sites and ionisation energies, and passed it for the type of doping. The levels were measured by tunnelling in Mo and W dichalcogenides on substrates, while these sheets are free, and are themselves uncertain by 0.1 to 0.35 eV. With spin–orbit shifts added, HSE06's one-electron levels missed 21 measured depths by 0.30 eV on average (14% of the gap, against a mark of 10%), mostly by being shallower, and ordered 87% of clearly different pairs rightly. Its charge transition levels missed 12 by 0.29 eV (15%), the screened hybrid's by 0.27 (14%), and both ordered only 55% rightly. HSE06 had the measured type of doping in 24 of 26 cases, and the site, shape or spin in 10 of 14, some of them measured on thicker crystals, and two hosts' ionisation energies missed by 3% on average. Before doubtful measurements were set aside those were 25 of 29, 10 of 15 and, for three hosts, 6%. No formation energy was checked against a measurement. In r²SCAN+rVV10, and mostly in Mo and W dichalcogenides, a cell about twice as large moved formation energies and levels by 0.02 eV on average (under 1% of the mean energy or gap), though a shallow carrier's can move by 0.2. In that functional VASP repeated 49 formation energies to 0.02 eV on average (0.7% of their mean size), and 99 levels to under 0.01 eV (0.3% of the gap). In 59 cases from across this kind, a search with three times the starts found an HSE06 state that was over 0.1 eV lower (4% of a typical gap) at 10 of 195 charges, by up to 0.85 eV, though at none in a Mo or W dichalcogenide.", "definitions": "A defect counts as named while its guests stay near their sites and no other atom leaves its own by most of a bond. Other defects of the same atoms, such as swaps, weren't searched in full. Charge transition levels are thermodynamic, between the lowest shapes and spins found at each charge, and include the weakly screened energy of charging a sheet in vacuum. Of the band gaps, only the screened hybrid's and G₀W₀'s have that energy too, so a level just beyond another method's edge (a negative depth) can be inside a free sheet's gap. The screened hybrid's depths can be a few tenths of an eV too large, as its gap is mostly wider than G₀W₀'s and lacks spin–orbit coupling. A substrate or a dielectric would narrow the gap, and make donors and acceptors shallower. A carrier spreads over the cell if its mean weight on the outer half of the atoms is over 60% of that on all. A charge that is only such a carrier isn't counted, and a method that doesn't hold a charge has no value for its levels. A defect that is positive at mid-gap acts as a donor, and one that is negative as an acceptor, while a neutral one may still be a deep trap. There two charges are given where a level lies within 0.1 eV, and a neutral defect's spread carrier counts as given up. The screening length is 2π times the in-plane polarisability. One-electron levels are Kohn–Sham eigenvalues above that method's valence band, aligned by the far atoms with no charge correction. They're among the ten bands on either side of the last filled one, less those that spread over the cell. Without spin or spin–orbit coupling each holds two electrons. HSE06's solid reservoirs have r²SCAN+rVV10's cells, which are scaled to its own minimum unless they hold layers, chains or molecules. In a limit that is rich in one of the host's elements, the monolayer sets the other's, and no further compound is considered. A method in which the monolayer is unstable against its elements has no such limits. Heights count from the bent sheet, and nearest atoms are in Å from the defect's middle, with z along the normal. Moments are Hirshfeld's. A small v is a vacancy.", "notes": ["The bottom of this sheet's conduction band is a weakly bound state near the vacuum level, so depths from it are less sure.", "Sn_N(+1) bends or strains the whole cell, so its energy depends on the cell's size.", "Sn_N(-1) bends or strains the whole cell, so its energy depends on the cell's size.", "In HSE06 the level to the charge +2 lies well inside the valence band, and isn't listed.", "At the charge -2, r²SCAN+rVV10 didn't hold a further electron at the defect."], "host_values": {"lattice_constants_Å": {"HSE06": [2.495], "r²SCAN+rVV10": [2.499], "rev-vdW-DF2": [2.509]}, "bonds_in_HSE06_Å": {"B–N": [1.44]}, "band_gap_eV": {"HSE06": 5.67, "screened hybrid": 7.72, "r²SCAN+rVV10": 5.21, "rev-vdW-DF2": 4.36, "r²SCAN+rVV10 with spin–orbit coupling": 5.21, "G₀W₀ from r²SCAN, on HSE06's structure": 7.34}, "valence_band_from_the_vacuum_eV": {"HSE06": -6.57, "screened hybrid": -7.85, "r²SCAN+rVV10": -6.04, "rev-vdW-DF2": -5.97, "r²SCAN+rVV10 with spin–orbit coupling": -6.04}, "static_screening_length_in_r²SCAN+rVV10_Å": 8.6, "formation_energy_eV_per_formula_unit": {"HSE06": -2.67, "r²SCAN+rVV10": -2.69, "rev-vdW-DF2": -2.55}}, "formation_energy_when_neutral_eV": {"caution": "Some of these results are doubtful; see the notes after them.", "from α-Sn and N₂ gas": {"HSE06": 8.62, "r²SCAN+rVV10": 8.59, "rev-vdW-DF2": 8.2, "r²SCAN+rVV10 in the large cell": 8.59}, "on the two limits": "They are lower bounds, since a guest's own compounds with the host's elements may form first, which can raise them by several eV.", "B-rich, with Sn from α-Sn": {"HSE06": 5.95, "r²SCAN+rVV10": 5.91, "rev-vdW-DF2": 5.65}, "N-rich, with Sn from α-Sn": {"HSE06": 8.62, "r²SCAN+rVV10": 8.59, "rev-vdW-DF2": 8.2}, "notes_on_the_results": {"caution": ["The defect bends or strains the whole cell, so its energies depend on the cell's size, and a substrate would change them."]}}, "charge_with_the_Fermi_level_at_mid_gap": {"HSE06": "0", "screened hybrid": "0", "r²SCAN+rVV10": "0", "rev-vdW-DF2": "0"}, "charges_stable_within_the_gap": {"HSE06": [1, 0, -1], "screened hybrid": [1, 0, -1]}, "charge_transition_levels": [{"transition": "(+1/0)", "from_the_vacuum_eV": {"HSE06": -5.25, "screened hybrid": -5.45, "r²SCAN+rVV10": -5.3, "rev-vdW-DF2": -5.3, "r²SCAN+rVV10 with spin–orbit coupling": -5.29, "r²SCAN+rVV10 in the large cell": -5.3}, "above_the_valence_band_eV": {"HSE06": 1.32, "screened hybrid": 2.4, "r²SCAN+rVV10": 0.74, "rev-vdW-DF2": 0.68, "r²SCAN+rVV10 with spin–orbit coupling": 0.75, "r²SCAN+rVV10 in the large cell": 0.74}, "below_the_conduction_band_eV": {"HSE06": 4.35, "screened hybrid": 5.32, "r²SCAN+rVV10": 4.46, "rev-vdW-DF2": 3.69, "r²SCAN+rVV10 with spin–orbit coupling": 4.46, "r²SCAN+rVV10 in the large cell": 4.46}}, {"transition": "(0/-1)", "from_the_vacuum_eV": {"HSE06": -2.92, "screened hybrid": -2.95, "r²SCAN+rVV10": -2.89, "rev-vdW-DF2": -3.1, "r²SCAN+rVV10 with spin–orbit coupling": -2.89, "r²SCAN+rVV10 in the large cell": -2.9}, "above_the_valence_band_eV": {"HSE06": 3.64, "screened hybrid": 4.9, "r²SCAN+rVV10": 3.15, "rev-vdW-DF2": 2.87, "r²SCAN+rVV10 with spin–orbit coupling": 3.15, "r²SCAN+rVV10 in the large cell": 3.14}, "below_the_conduction_band_eV": {"HSE06": 2.02, "screened hybrid": 2.82, "r²SCAN+rVV10": 2.06, "rev-vdW-DF2": 1.49, "r²SCAN+rVV10 with spin–orbit coupling": 2.06, "r²SCAN+rVV10 in the large cell": 2.06}}], "agreement_of_the_methods": "HSE06, r²SCAN+rVV10 and rev-vdW-DF2 agree on the sign of the formation energy from the elements, and span 0.42 eV, or 5% of the largest. HSE06, screened hybrid, r²SCAN+rVV10 and rev-vdW-DF2 agree on its charge at mid-gap. From the vacuum, the 4 functionals' (+1/0) levels span 0.20 eV, or 4% of HSE06's gap. From the vacuum, the 4 functionals' (0/-1) levels span 0.21 eV, or 4% of HSE06's gap.", "states": [{"charge": 1, "method": "HSE06", "net_spin_μB": 0, "structure": "One Sn lies 2.04 Å along the normal and 0.09 Å sideways from a site of N, with 3 B at 2.28 and 2.54 (×2) Å. The sheet bends by 0.7 Å across the cell.", "Bader_charges_e": ["Sn +0.63"], "one_electron_levels_in_the_gap_eV": {"HSE06": ["0.19: filled, 39% on B, 37% on Sn, 24% on N", "2.37: empty, 56% on Sn, 25% on B, 19% on N", "3.00: empty, 54% on B, 29% on Sn, 17% on N", "4.95: empty, 69% on B, 17% on N, 13% on Sn", "5.44: empty, 63% on B, 22% on N, 15% on Sn", "5.59: empty, 52% on B, 33% on N, 15% on Sn"], "r²SCAN+rVV10 with spin–orbit coupling": ["0.13 (×2): filled", "1.57 (×2): empty", "2.37 (×2): empty", "4.27 (×2): empty", "4.70 (×2): empty", "4.94 (×4): empty", "5.12 (×4): empty"]}, "charge_correction_eV": 0.91, "nearest_atoms": ["Sn -0.04 -0.02 2.38", "B -1.27 0.63 0.26", "B -0.09 -1.42 0.27", "B 1.50 0.87 0.96", "N -1.15 2.07 0.40", "N 1.22 -2.04 0.41", "N -2.48 -0.01 -0.05", "N -1.25 -2.14 -0.04", "N 1.37 2.22 0.53", "N 2.61 0.07 0.54", "B 0.10 2.88 0.42", "B 2.54 -1.36 0.43", "B -2.51 -1.45 -0.13"], "next_states_found": [{"higher_by_eV": {"HSE06": 0.18}, "net_spin_μB": 2, "structure": "One Sn lies 2.06 Å along the normal from a site of N, with 3 B at 2.46 Å. The sheet bends by 0.6 Å across the cell."}, {"higher_by_eV": {"HSE06": 0.39}, "net_spin_μB": 0, "structure": "One Sn lies 2.06 Å along the normal from a site of N, with 3 B at 2.46 Å. The sheet bends by 0.5 Å across the cell. Its moments are opposed (a broken-symmetry state), so this isn't a true gap between multiplets."}]}, {"charge": 0, "method": "HSE06", "net_spin_μB": 1, "structure": "One Sn lies 1.97 Å along the normal from a site of N, with 3 B at 2.27 and 2.37 (×2) Å. The sheet bends by 0.7 Å across the cell.", "largest_moments_μB": ["Sn 0.43", "B 0.16", "B 0.16", "N 0.06", "N 0.06"], "Bader_charges_e": ["Sn +0.27"], "one_electron_levels_in_the_gap_eV": {"HSE06": ["0.39: up, filled, 50% on Sn, 37% on B, 13% on N", "1.43: up, filled, 45% on B, 34% on Sn, 21% on N", "1.56: up, filled, 42% on B, 34% on Sn, 24% on N", "4.68: up, empty, 66% on B, 19% on Sn, 15% on N", "0.68: down, filled, 50% on Sn, 39% on B, 11% on N", "1.60: down, filled, 45% on B, 34% on Sn, 20% on N", "3.30: down, empty, 44% on B, 38% on Sn, 18% on N", "4.83: down, empty, 65% on B, 20% on Sn, 15% on N"], "r²SCAN+rVV10 with spin–orbit coupling": ["0.22: filled", "0.47: filled", "1.22: filled", "1.39: filled", "1.44: filled", "2.55: empty", "3.97: empty", "4.13: empty"]}, "nearest_atoms": ["Sn 0.00 0.00 2.63", "B -0.06 -1.55 0.83", "B -1.37 0.72 0.83", "B 1.43 0.83 1.09", "N -1.24 2.14 0.57", "N 1.23 -2.14 0.57", "N -2.53 -0.02 0.45", "N -1.28 -2.18 0.45", "N 2.55 0.03 0.62", "N 1.30 2.19 0.62", "B 2.50 -1.41 0.53", "B 0.03 2.87 0.53", "B -2.52 -1.46 0.37"]}, {"charge": -1, "method": "HSE06", "net_spin_μB": 0, "structure": "One Sn lies 1.90 Å along the normal from a site of N, with 3 B at 2.25 Å. The sheet bends by 0.9 Å across the cell.", "Bader_charges_e": ["Sn +0.13"], "one_electron_levels_in_the_gap_eV": {"HSE06": ["0.43: filled, 86% on N, 14% on B", "2.39: filled, 58% on Sn, 35% on B, 7% on N", "2.73 (×2): filled, 51% on B, 30% on Sn, 19% on N"], "r²SCAN+rVV10 with spin–orbit coupling": ["0.44 (×2): filled", "2.02 (×2): filled", "2.50 (×2): filled", "2.63 (×2): filled"]}, "charge_correction_eV": 1.0, "nearest_atoms": ["Sn 0.00 0.00 2.76", "B 0.00 -1.61 1.20", "B 1.40 0.81 1.20", "B -1.40 0.81 1.20", "N -1.27 2.19 0.70", "N 1.26 -2.20 0.70", "N 2.53 0.01 0.70", "N 1.27 2.19 0.70", "N -2.53 0.01 0.70", "N -1.26 -2.20 0.70", "B 2.49 -1.44 0.62", "B 0.00 2.87 0.62", "B -2.49 -1.44 0.62"]}], "run_times": ["r²SCAN+rVV10 single point in our DFT code (50 atoms): 9 s on 4 vCPUs (AMD EPYC).", "r²SCAN+rVV10 rough relaxations of the search, up to eight in turn, in our DFT code, 14 runs (50 atoms): 26 to 3,309 s each on 4 vCPUs (AMD EPYC, Intel Xeon).", "relaxations with a learned potential, and not DFT (50 atoms): 10 s on one shared H100.", "relaxations with the learned potential PET-MAD, and not DFT (50 atoms): 165 s on 16 vCPUs (AMD EPYC).", "r²SCAN+rVV10 single point in our DFT code, 6 runs (162 atoms): 28 to 135 s each on 16 vCPUs (AMD EPYC, Intel Xeon).", "r²SCAN+rVV10 relaxation in our DFT code, 7 runs (162 atoms): 100 to 597 s each on 16 vCPUs (AMD EPYC, AMD EPYC 9755, Intel Xeon).", "HSE06 single point in our DFT code (162 atoms): 16 s on one H200.", "HSE06 relaxation in our DFT code, 3 runs (162 atoms): 336 to 1,801 s each on 16 vCPUs (AMD EPYC, Intel Xeon).", "HSE06 relaxation in our DFT code, 9 runs (162 atoms): 15 to 39 s each on one H200.", "HSE06 search for a lower electronic state in our DFT code (162 atoms): 56 s on one H100.", "r²SCAN+rVV10 search for a lower electronic state in our DFT code, 4 runs (162 atoms): 118 to 215 s each on 16 vCPUs (AMD EPYC, Intel Xeon).", "screened hybrid single point in our DFT code (162 atoms): 33 s on one H200.", "screened hybrid single point with a search for a lower electronic state in our DFT code (162 atoms): 114 s on one H100.", "rev-vdW-DF2 single point in our DFT code (162 atoms): 27 s on 16 vCPUs (AMD EPYC).", "rev-vdW-DF2 relaxation with a search for a lower electronic state in our DFT code, 4 runs (162 atoms): 99 to 552 s each on 16 vCPUs (AMD EPYC, Intel Xeon).", "r²SCAN+rVV10 spin–orbit single point in our DFT code (162 atoms): 14 s on one H200.", "r²SCAN+rVV10 spin–orbit single point with a search for a lower electronic state in our DFT code (162 atoms): 26 s on one H100.", "r²SCAN+rVV10 single point in our DFT code (288 atoms): 11 s on one H200.", "r²SCAN+rVV10 relaxation in our DFT code (288 atoms): 51 s on one H100.", "HSE06 search for a lower electronic state in our DFT code, 3 runs (162 atoms): 28 to 40 s each on one H200.", "screened hybrid single point with a search for a lower electronic state in our DFT code, 3 runs (162 atoms): 45 to 84 s each on one H200.", "r²SCAN+rVV10 spin–orbit single point with a search for a lower electronic state in our DFT code, 3 runs (162 atoms): 15 to 25 s each on one H200.", "r²SCAN+rVV10 relaxation in our DFT code, 3 runs (288 atoms): 16 to 54 s each on one H200."]}